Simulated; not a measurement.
{"formula": "CuV4Se8", "space_group": "F-43m", "property": "magnetic ground state among collinear orders", "method": {"name": "r²SCAN", "program": "dft", "known_error": "On metals of V to Ni other than oxides and halides in our tests, it told rightly whether a magnet has a net moment or is an antiferromagnet in 82 of 96, made strong magnets' net moments 14% too large on average, and gave moments to 13 of 22 that have no magnetic order. Its competing phases and elements may have used any of our builds. Put on one zero, their energies agreed within 0.13 meV per atom in nine of ten, but about one magnetic run in fifty ended in another state."}, "notes": ["The moments are spins alone, and a site's is that within a sphere whose radius is about 0.4 of its atom's shortest bond.", "A label such as Se1 counts that element's sites, in the structure's order.", "The polarisation is averaged over about 0.1 eV.", "Moments that are too large can reverse the polarisation's sign, as they do in iron.", "In our tests r²SCAN made most magnetic metals' net moments too large, a few by over half. A weak moment can be several times too large, and even a large one may not be real.", "Without a U, r²SCAN can turn an insulating sulfide or selenide with moments into a metal, as r²SCAN did GaV₄S₈ in our tests, though most such metals had no gap in HSE06 either."], "caution": "Some of these results are doubtful; see the notes after them.", "values": {"magnetic_order": "ferromagnetic", "kind_of_order_is_decided_in_this_method": true, "net_moment_μB_per_formula_unit": 5.92, "magnetisation_T": 0.26, "site_moments_μB": {"Cu": -0.06, "V": 1.5, "Se1": -0.08, "Se2": -0.13}, "spin_polarisation_at_fermi_level_percent": 51, "list_of_orders": [{"order": "parallel spins", "energy_meV_per_magnetic_atom": 0}, {"order": "spins opposed in none of the V–V pairs at 3.19 Å, half at 4.01 Å and half at 6.25 Å", "energy_meV_per_magnetic_atom": 9.9}, {"order": "spins opposed in none of the V–V pairs at 3.19 Å, 2/3 at 4.01 Å and 2/3 at 6.25 Å", "energy_meV_per_magnetic_atom": 10.5}, {"order": "spins opposed in 2/3 of the V–V pairs at 3.19 Å, none at 4.01 Å and 2/3 at 6.25 Å", "energy_meV_per_magnetic_atom": 187}]}, "structure": {"cell": {"a": 10.181}, "sites": [["Cu", "4a", 0, 0, 0], ["V", "16e", 0.3892, 0.3892, 0.3892], ["Se", "16e", 0.1342, 0.1342, 0.1342], ["Se", "16e", 0.6285, 0.6285, 0.6285]], "relaxed_in": "r²SCAN", "starting_structure": "a calculated one from the Alexandria database"}, "ground_state": {"method": "r²SCAN", "program": "dft", "energy_above_hull_meV_per_atom": 9}, "notes_on_the_results": {"notes": ["By their coarse meshes of k-points, the list's energies can be several meV off.", "This is the lowest state found from 15 collinear starts. The list's distances and energies, per V, are from rougher runs with fewer k-points, on the structure relaxed from parallel spins. With the two compared states relaxed and with the full k-points, the best other state lies 8.9 meV per V higher. The list leaves out further states, from +193 up.", "It isn't a half-metal: the majority spin has a gap of 0.37 eV, but the Fermi level lies 0.18 eV below it."]}}